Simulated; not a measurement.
{"formula": "Na4ZnP2", "space_group": "R-3m", "property": "refractive index and optical absorption", "method": {"name": "r²SCAN+rVV10 by independent particles, moved to HSE06's gap, without excitons, local fields, phonons or spin–orbit coupling", "program": "dft", "known_error": "In our tests on 54 crystals with direct gaps over 1.2 eV, it missed the refractive index measured below the gap by 3% on average, while Abbe numbers were about a quarter too high, and absorption near the edge was often only half the measured."}, "notes": ["The onsets share the error of HSE06's gap. In our tests on 150 semiconductors to which it gave 1 to 4 eV, HSE06 missed the measured gap by 0.3 eV on average, and was up to about 1 eV too narrow in ionic ones.", "The remaining notes are on the crystal's structure and ground state.", "The gap in r²SCAN+rVV10 is typically 20 to 30% too narrow, by our tests."], "caution": "Some of these results are doubtful; see the notes after them.", "structure": {"cell": {"a": 4.943, "c": 24.331}, "sites": [["Na", "6c", 0, 0, 0.208], ["Na", "6c", 0, 0, 0.3963], ["Zn", "3a", 0, 0, 0], ["P", "6c", 0, 0, 0.0899]], "relaxed_in": "r²SCAN+rVV10", "starting_structure": "a calculated one, made by putting other elements into a structure from the Materials Project or the Crystallography Open Database and relaxing it with the learned potential PET-OMat"}, "values": {"refractive_index_at_long_wavelengths": 2.35, "electronic_permittivity": 5.53, "refractive_index_at_589_nm": 2.71, "refractive_index_at_589_nm_by_polarisation": {"across c": 2.42, "along c": 3.2}, "birefringence_at_long_wavelengths": 0.542, "birefringence_at_589_nm": 0.775, "abbe_number": null, "onset_of_direct_absorption_at_1_per_μm_eV": 2.29, "onset_above_band_gap_eV": 0.68, "onset_of_direct_absorption_at_10_per_μm_eV": 2.86, "direct_absorption_at_589_nm_per_μm": 0.34, "efficiency_of_an_ideal_solar_cell_0.5_μm_thick_by_direct_absorption_percent": 13.1}, "ground_state": {"method": "r²SCAN+rVV10", "program": "dft", "energy_above_hull_meV_per_atom": 19, "magnetic_order": "none"}, "notes_on_the_results": {"notes": ["Every transition is moved up by 0.29 eV, which makes the least direct gap 1.76 eV, as in HSE06. The band gap in HSE06 is 1.61 eV, and without phonons nothing is absorbed between the two.", "The transition across r²SCAN+rVV10's least direct gap, at Γ, is forbidden or nearly so: its Kane energy 2|p|²/m is under 0.01 eV. The first transition at that point whose mean Kane energy is 1 eV or more lies 0.53 eV higher.", "Direct absorption that is under 1 per μm, but can still matter in a thick piece, begins at the least direct gap of 1.76 eV.", "Some polarisation reaches 1 per μm at 2.27 eV, and at 2.50 eV all of them do, a spread of 0.23 eV. By axis, it is first reached at 2.27 eV across c and 2.50 eV along c.", "Up to 9 eV, the mean ε₂, smoothed by 0.1 eV, has peaks of 8.7 at 3.3 eV, 7.6 at 4.6 eV and 7.4 at 5.6 eV.", "Light of 589 nm lies above the direct gap, so the index there is the real part of a complex one, which we haven't tested and which can change fast with the wavelength. The mean index rises by 0.3565 from 656 to 486 nm, for an Abbe number of 4.8, which doesn't count, since the crystal absorbs at or near those wavelengths.", "Sunlight (AM1.5G) offers 25.1 mA/cm² above the band gap of 1.61 eV, of which a film 500 nm thick on a mirror, with no reflection at its front, absorbs 11.1 by direct transitions. With only the radiative loss of a perfect absorber with that gap, a film's efficiency would be 13.1%."]}, "run_times": {"this_property": ["HSE06 single point with band energies (7 atoms, 108 k-points, bands at 2 k-points): 17 s on 16 vCPUs (AMD EPYC).", "r²SCAN+rVV10 single point with independent-particle optics (7 atoms, 108 k-points, 61 bands, k·p interpolation between the k-points): 33 s on 4 vCPUs (Intel Xeon).", "r²SCAN+rVV10 single point with independent-particle optics (7 atoms, 108 k-points, 1 k-point for the optics, 12 empty bands): 18 s on 4 vCPUs (Intel Xeon).", "Together these used 7.9 vCPU-minutes."]}}